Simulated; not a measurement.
{"title": "Ni dissolved in MoP", "series": ["Guests in MoP, between the sites", "Guests in MoP, on the Mo site", "Guests in MoP, on the P site", "Ni in conducting borides, oxides and phosphides, between the sites", "Ni in conducting borides, oxides and phosphides, on a metal's site", "Ni in conducting borides, oxides and phosphides, on a non-metal's site"], "method": "Plane-wave PAW DFT in our DFT code, in a neutral periodic cell of the ideal crystal, of fixed size, at 0 K, with no zero-point energy or spin–orbit coupling. The learned potentials PET-MAD-S 1.6 and PET-OMat-S 1.0 proposed starting structures, and give none of the values. r²SCAN relaxed them with quicker settings: a 2×2×2 k-mesh, a smearing of 0.2 eV, coarser grids, larger cores for a host's late metals, and plane waves that fade out around 390 eV. r²SCAN's energies are single points at those structures, on a 5×5×5 mesh (interpolated from a coarser one) with that cutoff at 510 eV and a search for lower electronic and magnetic states, and are extrapolated from a smearing of 0.1 eV to none. PBEsol, RPBE and optB86b-vdW gave single points on the coarse mesh, with spin only where r²SCAN has moments and with those structures stretched to each one's own lattice, and take r²SCAN's correction for the mesh.", "definitions": "A solution energy is that of putting one guest atom in the crystal, and is positive where that costs energy. The guest comes from face-centred cubic Ni, whose atoms' moments, in μB, are 0.7 in r²SCAN, 0.6 in PBEsol, 0.7 in RPBE and 0.6 in optB86b-vdW. A removed host atom goes to a reservoir at either of two limits. Each is where the host meets that pure element (body-centred cubic Mo; black P) or, if that comes first, where the other element's vacancies cost nothing. Each method has its own limits, which are named as in r²SCAN. These are outer bounds, which ignore antisites, the host's other compounds and any that the guest would form. A relaxation volume is by how much the defect would swell the crystal at a fixed shape (which the bulk modulus also assumes), from the cell's pressure. The strain energy is roughly what that swelling would take off the solution energy, and hasn't been taken off. A route's highest saddle includes the making of any vacancy, and so is its activation energy in equilibrium, along its easiest direction. Routes and sites that aren't listed aren't compared, and may be lower.", "known_errors": "These solution energies haven't been checked against measurements. Interstitials' barriers in compounds haven't been checked against measurements. In compounds, activation energies were on average 51% off the measured ones, and 9 of 10 were too high. That misses our mark for the values. In tests, a final mesh 1.6 times as dense moved 9 solution energies by 0.03 eV on average (0.9% of their size, and 0.06 eV at most). Cells of twice the size moved 15 solution energies by 0.05 eV on average (1.4% of their size, and 0.19 eV at most). VASP in our DFT code's place moved 9 solution energies by 0.01 eV on average (0.3% of their size, and 0.03 eV at most).", "doubts": ["Some of these results are doubtful; see the notes after them."], "host": {"name": "MoP", "structure": "WC type", "space_group": "P-6m2 (187)", "r²SCAN lattice constants, Å": [3.236, 3.236, 3.181], "r²SCAN bulk modulus, GPa": 233, "supercell": "128 sites, at least 12.73 Å from their images", "formation energy, eV per atom": {"r²SCAN": -0.71, "PBEsol": -0.76, "RPBE": -0.63, "optB86b-vdW": -0.69}, "r²SCAN mean Bader charges, e": {"Mo": 0.81, "P": -0.81}, "r²SCAN chemical potentials, in eV from the pure elements'": {"Mo-rich": {"Mo": 0.0, "P": -1.41}, "P-rich": {"Mo": -1.41, "P": 0.0}}}, "sites": {"on the Mo site": {"solution energy, eV": {"against pure Mo": {"r²SCAN": 1.67, "PBEsol": 1.58, "RPBE": 1.47, "optB86b-vdW": 1.52}, "Mo-rich": {"r²SCAN": 1.67, "PBEsol": 1.58, "RPBE": 1.47, "optB86b-vdW": 1.52}, "P-rich": {"r²SCAN": 0.25, "PBEsol": 0.06, "RPBE": 0.22, "optB86b-vdW": 0.15}}, "agreement": "r²SCAN, PBEsol, RPBE and optB86b-vdW put its value against pure Mo from 1.47 to 1.67 eV, a spread of 12% of r²SCAN's value.", "in r²SCAN": {"guest's nearest atoms' distances, Å": {"P": [2.27, 2.27, 2.27, 2.6, 2.61, 2.61], "Mo": [2.91]}, "guest's Bader charge, e": 0.26, "guest's Bader volume, Å³": 11.0, "guest's moment, μB": 0.0, "relaxation volume, Å³": -1.8, "those distances in the perfect crystal, Å": {"P": [2.45, 2.45, 2.45, 2.45, 2.45, 2.45], "Mo": [3.18, 3.18]}, "guest's distance from the site, Å": 0.28, "largest move of a host atom, Å": 0.05, "strain energy of the fixed cell, eV": 0.0, "atoms around the guest (x y z from it, Å)": "P -1.60 -0.92 1.33; P 1.60 -0.92 1.32; P 0.00 1.85 1.32; P -1.57 -0.91 -1.87; P 1.57 -0.91 -1.87; P 0.00 1.82 -1.87; Mo 0.00 0.00 2.91; Mo -3.24 0.00 -0.28; Mo -1.62 -2.81 -0.28; Mo -1.62 2.81 -0.28; Mo 1.63 -2.81 -0.28; Mo 1.62 2.81 -0.28; Mo 3.24 0.00 -0.28; Mo 0.00 0.00 -3.46"}}, "on the P site": {"solution energy, eV": {"against pure P": {"r²SCAN": 2.7, "PBEsol": 2.61, "RPBE": 2.34, "optB86b-vdW": 2.46}, "Mo-rich": {"r²SCAN": 1.29, "PBEsol": 1.09, "RPBE": 1.09, "optB86b-vdW": 1.08}, "P-rich": {"r²SCAN": 2.7, "PBEsol": 2.61, "RPBE": 2.34, "optB86b-vdW": 2.46}}, "agreement": "r²SCAN, PBEsol, RPBE and optB86b-vdW put its value against pure P from 2.34 to 2.70 eV, a spread of 13% of r²SCAN's value.", "in r²SCAN": {"guest's nearest atoms' distances, Å": {"Mo": [2.49, 2.49, 2.49, 2.49, 2.49, 2.5], "P": [3.11, 3.11, 3.21, 3.21, 3.21, 3.21, 3.21, 3.21]}, "guest's Bader charge, e": -0.4, "guest's Bader volume, Å³": 12.8, "guest's moment, μB": 0.0, "relaxation volume, Å³": -0.2, "those distances in the perfect crystal, Å": {"Mo": [2.45, 2.45, 2.45, 2.45, 2.45, 2.45], "P": [3.18, 3.18]}, "guest's distance from the site, Å": 0.0, "largest move of a host atom, Å": 0.07, "strain energy of the fixed cell, eV": 0.0, "atoms around the guest (x y z from it, Å)": "Mo -1.64 0.95 1.61; Mo -1.65 0.95 -1.61; Mo 0.01 -1.90 1.61; Mo 1.65 0.95 -1.61; Mo 0.00 -1.90 -1.61; Mo 1.65 0.95 1.61; P 0.00 0.00 -3.11; P 0.00 0.00 3.11; P -1.60 -2.78 0.00; P -3.21 0.00 0.00; P -1.60 2.78 0.00; P 1.61 -2.78 0.00; P 1.61 2.78 0.00; P 3.21 0.00 0.00"}}, "added, as an interstitial": {"solution energy, eV": {"r²SCAN": 2.1, "PBEsol": 2.05, "RPBE": 2.12, "optB86b-vdW": 2.09}, "agreement": "r²SCAN, PBEsol, RPBE and optB86b-vdW put it from 2.05 to 2.12 eV, a spread of 3% of r²SCAN's value.", "in r²SCAN": {"form": "The guest lies off the sites, 1.87 Å from the nearest.", "guest's nearest atoms' distances, Å": {"P": [2.04, 2.04, 2.04], "Mo": [2.54, 2.54, 2.54, 2.54, 2.54, 2.54]}, "guest's Bader charge, e": -0.48, "guest's Bader volume, Å³": 10.0, "guest's moment, μB": 0.0, "relaxation volume, Å³": 11.7, "atoms around the guest (x y z from it, Å)": "P 1.76 1.02 0.00; P 0.00 -2.04 0.00; P -1.76 1.02 0.00; Mo 1.70 -0.98 1.62; Mo -1.70 -0.98 1.62; Mo 0.00 1.96 1.62; Mo 1.70 -0.98 -1.62; Mo -1.70 -0.98 -1.62; Mo 0.00 1.96 -1.62", "strain energy of the fixed cell, eV": 0.05}}}, "compared": {"Mo-rich": {"lowest of these sites": {"r²SCAN": "P site", "PBEsol": "P site", "RPBE": "P site", "optB86b-vdW": "P site"}, "each route's highest saddle over the guest on its lowest site, eV": {"as an interstitial": {"r²SCAN": 2.9, "PBEsol": 2.99, "RPBE": 2.94, "optB86b-vdW": 2.95}, "by Mo vacancies": {"r²SCAN": 6.33, "PBEsol": 6.63, "RPBE": 5.89, "optB86b-vdW": 6.24}, "by P vacancies": {"r²SCAN": 3.65, "PBEsol": 3.54, "RPBE": 3.27, "optB86b-vdW": 3.6}}, "lowest of these routes": {"r²SCAN": "as an interstitial", "PBEsol": "as an interstitial", "RPBE": "as an interstitial", "optB86b-vdW": "as an interstitial"}}, "P-rich": {"lowest of these sites": {"r²SCAN": "Mo site", "PBEsol": "Mo site", "RPBE": "Mo site", "optB86b-vdW": "Mo site"}, "each route's highest saddle over the guest on its lowest site, eV": {"as an interstitial": {"r²SCAN": 3.93, "PBEsol": 4.03, "RPBE": 3.82, "optB86b-vdW": 3.88}, "by Mo vacancies": {"r²SCAN": 4.54, "PBEsol": 4.61, "RPBE": 4.26, "optB86b-vdW": 4.43}, "by P vacancies": {"r²SCAN": 7.51, "PBEsol": 7.62, "RPBE": 6.65, "optB86b-vdW": 7.28}}, "lowest of these routes": {"r²SCAN": "as an interstitial", "PBEsol": "as an interstitial", "RPBE": "as an interstitial", "optB86b-vdW": "as an interstitial"}}}, "notes_on_the_results": {"doubts": ["The route by P vacancies has doubts, which its own record lists."]}, "run_times": ["r²SCAN relaxation of the perfect supercell, in our DFT code (128 atoms): 72 s on 16 vCPUs (AMD EPYC).", "r²SCAN single points at the full cutoff, on the fine mesh with a search for lower electronic states, and on the coarse mesh, in our DFT code, 6 runs (128 to 129 atoms): 495 to 752 s each on 32 vCPUs (AMD EPYC).", "single points in PBEsol, RPBE, optB86b-vdW, in our DFT code, 4 runs (128 to 129 atoms): 241 to 963 s each on 8 vCPUs (AMD EPYC, AMD EPYC 9755, Intel Xeon).", "relaxations of a reference crystal or molecule in each functional, in our DFT code, 8 runs (1 to 8 atoms): 6 to 78 s each on 8 vCPUs (AMD EPYC).", "a search for single sites' forms with the learned potential PET-OMat-S 1.0, which only proposes structures, 2 runs (128 atoms): 59 to 62 s each on 4 vCPUs (AMD EPYC, Intel Xeon).", "r²SCAN relaxations of one site, in our DFT code, 2 runs (128 atoms): 222 to 599 s each on 8 vCPUs (AMD EPYC, Intel Xeon).", "a search for forms and paths with the learned potential PET-OMat-S 1.0, which only proposes structures (129 atoms): 362 s on 8 vCPUs (Intel Xeon).", "a stretch of the search for the lowest path, which is many r²SCAN relaxations and elastic bands, in our DFT code, 6 runs (129 atoms): 405 to 4,107 s each on 16 vCPUs (AMD EPYC, Intel Xeon).", "single points in HSE06, in our DFT code (129 atoms): 64 s on one H100."]}